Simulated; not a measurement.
{"formula": "ZnS", "space_group": "P3m1", "property": "lattice thermal conductivity", "of": {"temperature_K": 300}, "method": {"name": "the phonons' Boltzmann equation with three-phonon, four-phonon and isotope scattering, and wave-like tunnelling between branches, on forces from r²SCAN", "program": "The DFT code, phono3py 4.13 and FourPhonon 1.3, with our own scripts for the force constants", "known_error": "Our test against measurement left out runs that failed such a check."}, "notes": ["Wavevectors q are in the reciprocal axes of the conventional cell.", "The remaining notes are on the crystal's structure and ground state.", "The gap in r²SCAN is typically 20 to 30% too narrow, by our tests."], "caution": "Some of these results are doubtful; see the notes after them.", "structure": {"cell": {"a": 3.81, "c": 62.288}, "sites": [["Zn", "1a", 0, 0, 0], ["Zn", "1a", 0, 0, 0.1001], ["Zn", "1a", 0, 0, 0.2001], ["Zn", "1a", 0, 0, 0.3501], ["Zn", "1a", 0, 0, 0.5001], ["Zn", "1a", 0, 0, 0.6501], ["Zn", "1a", 0, 0, 0.8], ["Zn", "1b", "1/3", "2/3", 0.1501], ["Zn", "1b", "1/3", "2/3", 0.3], ["Zn", "1b", "1/3", "2/3", 0.4001], ["Zn", "1b", "1/3", "2/3", 0.6], ["Zn", "1b", "1/3", "2/3", 0.7001], ["Zn", "1b", "1/3", "2/3", 0.85], ["Zn", "1b", "1/3", "2/3", 0.9501], ["Zn", "1c", "2/3", "1/3", 0.05], ["Zn", "1c", "2/3", "1/3", 0.2501], ["Zn", "1c", "2/3", "1/3", 0.45], ["Zn", "1c", "2/3", "1/3", 0.5501], ["Zn", "1c", "2/3", "1/3", 0.7501], ["Zn", "1c", "2/3", "1/3", 0.9], ["S", "1a", 0, 0, 0.0626], ["S", "1a", 0, 0, 0.1627], ["S", "1a", 0, 0, 0.3125], ["S", "1a", 0, 0, 0.4625], ["S", "1a", 0, 0, 0.6126], ["S", "1a", 0, 0, 0.7626], ["S", "1a", 0, 0, 0.9625], ["S", "1b", "1/3", "2/3", 0.1126], ["S", "1b", "1/3", "2/3", 0.2626], ["S", "1b", "1/3", "2/3", 0.3626], ["S", "1b", "1/3", "2/3", 0.5626], ["S", "1b", "1/3", "2/3", 0.6627], ["S", "1b", "1/3", "2/3", 0.8125], ["S", "1b", "1/3", "2/3", 0.9126], ["S", "1c", "2/3", "1/3", 0.0125], ["S", "1c", "2/3", "1/3", 0.2126], ["S", "1c", "2/3", "1/3", 0.4126], ["S", "1c", "2/3", "1/3", 0.5126], ["S", "1c", "2/3", "1/3", 0.7126], ["S", "1c", "2/3", "1/3", 0.8625]], "relaxed_in": "r²SCAN", "starting_structure": "a measured one from the Crystallography Open Database"}, "values": {"conductivity_W_per_m_K": null}, "ground_state": {"method": "r²SCAN", "program": "dft", "energy_above_hull_meV_per_atom": 0, "magnetic_order": "none"}, "notes_on_the_results": {"notes": ["The conductivity isn't settled, since the mesh of phonons is too coarse for it.", "The solution itself came to 23.8 W/(m K), as a mean over directions. That and the figures below may be far off, and count as no values. The force constants were fitted to the forces in 48 randomly displaced supercells, with Born charges found by perturbation theory with r²SCAN.", "By direction, the solution came to 22.0 W/(m K) in the plane of a and b, and 27.3 along c. These values by direction aren't settled, since the mesh of phonons is too coarse for them.", "The heat capacity is 1.91 MJ/(m³ K). In displacements as large as classical thermal motion's, the cubic forces are 21% of the harmonic ones. The strongest bonds set that figure, which says little of a loosely held atom. Over all the modes, most of which carry little heat, the phonons' widths are on average 1.8% of their frequencies. Four-phonon collisions make 18% of the scattering of those that carry the heat.", "Half of the heat is carried by phonons below 53 cm⁻¹, and nine tenths below 115, in a spectrum that reaches 342 and whose widest gap runs from 206 to 272. Half is carried by free paths of over 240 nm, in modes that hold 1.2% of the heat capacity. Half is carried by phonons that are faster than 2.4 km/s, and half by those that live longer than 110 ps. These medians follow whichever modes still carry the heat, so more scattering can raise them.", "By frequency, 34% of the heat is carried below 40 cm⁻¹, and from there, in steps of 20 cm⁻¹, the shares are 22, 22, 9, 2 and 5%, with 5% above 140. By branch, counted from the lowest at each wavevector, the first 6 carry 9, 9, 6, 5, 5 and 4%, and the other 114 together 62%.", "These are the 8 modes with the largest shares of the heat on this mesh of 147 wavevectors, each with its number of equivalent wavevectors, its frequency, speed and lifetime, and their joint share: branch 8 at q = (0, 0, 1/3), ×2, 21 cm⁻¹, 5.9 km/s, 380 ps, 4.6%; branch 2 at q = (1/7, 0, 0), ×6, 38 cm⁻¹, 2.2 km/s, 150 ps, 2.6%; branch 2 at q = (0, 1/7, 1/3), ×6, 39 cm⁻¹, 2.2 km/s, 150 ps, 2.5%; branch 25 at q = (1/7, 0, 0), ×6, 78 cm⁻¹, 4.3 km/s, 36 ps, 2.4%; branch 2 at q = (1/7, 0, 1/3), ×6, 39 cm⁻¹, 2.2 km/s, 140 ps, 2.4%; branch 1 at q = (0, 1/7, 1/3), ×6, 38 cm⁻¹, 2.4 km/s, 120 ps, 2.3%; branch 1 at q = (1/7, 0, 0), ×6, 38 cm⁻¹, 2.4 km/s, 120 ps, 2.3%; branch 1 at q = (1/7, 0, 1/3), ×6, 38 cm⁻¹, 2.4 km/s, 120 ps, 2.2%. The modes nearest Γ also stand for the longer waves that the mesh misses, so their shares, and those of the lowest frequencies, depend on the mesh. The four-phonon rates are sampled at random, so the lifetime and share of a mode that is scattered mostly that way can be far off.", "It would be 24% higher without four-phonon scattering, 10% higher with one isotope of each element, and the same by relaxation times, which treat every collision as resisting the flow. Tunnelling between modes gives 2% of it, or 0.54 W/(m K), which is left out of the shares of the heat above. Our own correction for the longest sound waves, which phono3py's mesh samples poorly, has taken 14% off the conductivity. In grains of 100 nm, whose walls scatter every phonon, it is 8.55 W/(m K), or 36% as much. That includes 0.54 W/(m K) of tunnelling, which was calculated again with the walls' scattering added to the modes' widths. Of the heat in those grains, tunnelling aside, half is carried below 77 cm⁻¹ and nine tenths below 142, and the lowest three branches carry 12%.", "By the fitted force constants, the lowest optical mode at Γ is 14 cm⁻¹, moving the atoms mostly perpendicular to c, with 67% of its kinetic energy on Zn and 33% on S; and the lowest mode of the waves that double the cell, at A, is 7 cm⁻¹, moving the atoms mostly perpendicular to c, with 67% of its kinetic energy on Zn and 33% on S. Under 40 cm⁻¹ the fit can be off by tens of cm⁻¹, and can hide a weak instability. A mode can be low because its atoms are heavy, so these shares needn't show which atom is held most loosely.", "In its harmonic spectrum, by frozen waves, a mode at Γ or on the zone's boundary is too soft, beside the calculation's noise, to be sure of its frequency or that it's real."]}, "run_times": {"this_property": ["Drawing of randomly displaced supercells: 4 s on 4 vCPUs (AMD EPYC).", "r²SCAN single point, 52 runs: from 22 s (120 atoms, 9 k-points) to 4.8 min (200 atoms, 12 k-points) on 16 vCPUs, summing to 85 min.", "r²SCAN DFPT permittivity and Born charges with their ground state (40 atoms, 49 k-points, further k-points of its own for the field's response): 3.0 min on 16 vCPUs (AMD EPYC).", "phono3py and FourPhonon, phonon Boltzmann transport with three-phonon scattering and randomly sampled four-phonon processes, after a fit of force constants to given forces (40 atoms, 147 three-phonon q-points): 24 min on 16 vCPUs (AMD EPYC).", "Together these used 30 vCPU-hours."]}}